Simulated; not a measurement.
{"formula": "Li4Mn3FeO8", "space_group": "R-3m", "property": "relaxed structure and formation energy", "method": {"name": "r²SCAN+U (U = 1.7 eV on Mn and 2.5 eV on Fe)", "program": "dft", "known_error": "On oxides and halides with a U in our tests, it missed measured formation enthalpies by 0.03 eV per atom and volumes by 1% on average. Its competing phases and elements may have used any of our builds. Put on one zero, their energies agreed within 0.13 meV per atom in nine of ten, but about one magnetic run in fifty ended in another state."}, "notes": ["A learned potential took the relaxation's first steps, and DFT finished it. No distortion of lower symmetry was looked for, except any that an order of spins or orbitals brings, so the crystal may be unstable against one.", "The hull is built from a list of measured and predicted phases of these elements, in the same method. Most of those were relaxed by a learned potential and then loosely by DFT, which in a few left the potential's cell as it was.", "The energies of the metals with a U, and of O₂, F₂ and Cl₂, each have a shift that is fitted to measured formation enthalpies.", "A label such as Li1 counts that element's sites, in the structure's order.", "The formation energy is relative to bcc Li, Mn's fitted energy, Fe's fitted energy and O₂'s fitted energy.", "Our list of phases has no other structure of this formula, so none was compared.", "The relaxed crystal is itself among the listed phases, one from the Materials Project.", "In our tests on oxides, the gap in r²SCAN with a U missed measured ones by 0.5 eV on average, and was about as often too wide as too narrow.", "r²SCAN+U can choose the wrong magnetic order, or give one to a crystal that really has none."], "caution": "Some of these results are doubtful; see the notes after them.", "values": {"formation_energy_eV_per_atom": -2.051, "energy_above_hull_meV_per_atom": 69, "band_gap_eV": 0.53, "density_g_per_cm3": 4.29, "volume_Å3_per_atom": 9.1, "magnetic_order": "ferrimagnetic", "kind_of_order_is_decided_in_this_method": true, "net_moment_μB_per_formula_unit": 7.0, "dimensions_of_bonding": 3, "is_polar": false, "nearest_neighbours_Å": {"Mn–O": 1.97, "Fe–O": 2.04, "Li–O": 2.04}, "neighbours": {"Li1": "6 O at 2.15 Å [LiO₆ octahedron, angles 83 to 97°]", "Li2": "6 O (2 at 2.04 and 4 at 2.22 Å) [LiO₆ octahedron]", "Mn": "6 O (4 at 1.97 and 2 at 2.14 Å) [MnO₆ octahedron]", "Fe": "6 O at 2.04 Å [FeO₆ octahedron, angles 83 to 97°]", "O1": "3 Li at 2.04 Å and 3 Mn at 2.14 Å", "O2": "2 Mn at 1.97 Å, 1 Fe at 2.04 Å and 3 Li (1 at 2.15 and 2 at 2.22 Å)"}, "shortest_distances_of_other_pairs_Å": {"Li–Li": 2.95, "Mn–Mn": 2.95, "Mn–Fe": 2.95, "Li–Mn": 2.95, "Li–Fe": 2.95}, "lowest_mixture_of_other_formulas": [{"formula": "LiMnO2", "space_group": "P2_1/c", "share_of_atoms": 0.75, "formation_energy_eV_per_atom": -2.177, "structure_is_by_analogy": true}, {"formula": "LiFeO2", "space_group": "I4_1/amd", "share_of_atoms": 0.25, "formation_energy_eV_per_atom": -1.949, "structure_is_from": "the Materials Project"}], "energy_above_that_mixture_meV_per_atom": 69}, "structure": {"cell": {"a": 5.903, "c": 14.471}, "sites": [["Li", "3a", 0, 0, 0], ["Li", "9e", 0.5, 0, 0], ["Mn", "9d", 0.5, 0, 0.5], ["Fe", "3b", 0, 0, 0.5], ["O", "6c", 0, 0, 0.2561], ["O", "18h", 0.1609, 0.8391, 0.0953]], "relaxed_in": "r²SCAN+U (U = 1.7 eV on Mn and 2.5 eV on Fe)", "before_relaxation": {"source": "a calculated one from the Materials Project", "space_group": "R-3m", "cell": {"a": 5.93, "c": 14.646}, "sites": [["Li", "3a", 0, 0, 0], ["Li", "9e", 0.5, 0, 0], ["Mn", "9d", 0.5, 0, 0.5], ["Fe", "3b", 0, 0, 0.5], ["O", "6c", 0, 0, 0.2552], ["O", "18h", 0.1662, 0.8338, 0.0953]]}}, "notes_on_the_results": {"notes": ["Through its 6 O, Li1 shares edges with 6 Li and 6 Mn, and corners with 6 Fe. Through its 6 O, Li2 shares edges with 6 Li, 4 Mn and 2 Fe, and corners with 6 Mn. Through its 6 O, Mn shares edges with 6 Li, 4 Mn and 2 Fe, and corners with 6 Li. Through its 6 O, Fe shares edges with 6 Li and 6 Mn, and corners with 6 Li.", "The LiMnO₂ in the mixture lies 10 meV per atom below a measured form, which is in space group Pmmn (COD 4001898).", "Occupations of the d shells' natural orbitals, out of 1 for each spin, with U = 2.5 eV on Fe and 1.7 eV on Mn: Mn, majority 1.00, 0.99 × 2, 0.97, 0.48 and minority 0.23, 0.19, 0.08, 0.07 × 2; Fe, majority 1.00 × 3, 0.99 × 2 and minority 0.25 × 2, 0.13 × 2, 0.12.", "The electrons with a U may settle in several states, and this is the lowest that a search found in this cell.", "Whether the band gap is direct is left open, since the calculated cell is nearly 4 copies of a smaller one, whose bands it folds together."]}, "run_times": {"relaxation_and_ground_state": ["The learned potential PET-OMat, first guess at the structure, which DFT may not use (16 atoms): 8 s on 4 vCPUs (AMD EPYC).", "r²SCAN+U single point, 8 runs (16 atoms, spin-polarised): from 5 s (50 k-points, light settings) to 13 s (128 k-points, light settings) on 4 vCPUs, summing to 81 s.", "r²SCAN+U single point, 11 runs (spin-polarised): from 4 s to 23 s (both of those: 32 atoms, 64 k-points, light settings) on 16 vCPUs, summing to 2.0 min.", "r²SCAN+U search for the lowest filling of the orbitals, 3 runs (16 atoms, 16 k-points, spin-polarised, light settings): 4 to 72 s each on 4 vCPUs, summing to 89 s.", "r²SCAN+U relaxation, 4 runs (spin-polarised): from 7 s (16 atoms, 5×5×5 k-mesh, 6 steps) to 27 s (16 atoms, 320 k-points, 8 steps) on 16 vCPUs, summing to 57 s.", "r²SCAN+U single point with band energies, 3 runs (16 atoms, 400 k-points, spin-polarised): from 14 s (bands at 11 k-points) to 38 s (bands at 25 k-points) on 16 vCPUs (Intel Xeon), summing to 74 s.", "Together these used 80 vCPU-minutes."]}}